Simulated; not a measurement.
{"formula": "Ca2Rh3O8", "space_group": "C2/m", "property": "magnetic ground state among collinear orders", "method": {"name": "r²SCAN", "program": "dft", "known_error": "On insulators without a U in our tests, it told rightly whether a magnet has a net moment or is an antiferromagnet in 124 of 135, missed measured ordered moments by 0.4 μB on average, and gave an order to 9 of 22 that really have none. Its competing phases and elements may have used any of our builds. Put on one zero, their energies agreed within 0.13 meV per atom in nine of ten, but about one magnetic run in fifty ended in another state."}, "notes": ["The moments are spins alone, and a site's is that within a sphere whose radius is about 0.4 of its atom's shortest bond. That holds only a third to three quarters of a 4d or 5d ion's spin.", "A label such as Rh1 counts that element's sites, in the structure's order."], "caution": "Some of these results are doubtful; see the notes after them.", "structure": {"cell": {"a": 10.984, "b": 6.149, "c": 5.197, "beta": 110.42}, "sites": [["Ca", "4i", 0.2751, 0, 0.8369], ["Rh", "2a", 0, 0, 0], ["Rh", "4h", 0, 0.2564, 0.5], ["O", "4i", 0.0999, 0, 0.4137], ["O", "4i", 0.3992, 0, 0.5564], ["O", "8j", 0.1052, 0.2226, 0.8966]], "relaxed_in": "r²SCAN", "starting_structure": "a calculated one from the Alexandria database"}, "values": {"magnetic_order": "antiferromagnetic", "kind_of_order_is_decided_in_this_method": true, "net_moment_μB_per_formula_unit": 0.0, "site_moments_μB": {"Rh1": [0.43, -0.43], "Rh2": [0.46, -0.46], "O2": [0.25, -0.25], "O3": [0.12, -0.12, 0.0]}, "list_of_orders": [{"order": "the ground state's order (spins opposed in none of the Rh2–Rh2 pairs at 3.00 Å, half of the Rh1–Rh2 pairs at 3.03 Å, all of the Rh2–Rh2 pairs at 3.15 Å, all of the Rh1–Rh2 pairs at 5.42 Å and half of the Rh2–Rh2 pairs at 5.50 Å)", "energy_meV_per_magnetic_atom": -12.7}, {"order": "spins opposed in none of the Rh2–Rh2 pairs at 3.00 Å, half of the Rh1–Rh2 pairs at 3.03 Å, all of the Rh2–Rh2 pairs at 3.15 Å, none of the Rh1–Rh2 pairs at 5.42 Å and half of the Rh2–Rh2 pairs at 5.50 Å", "energy_meV_per_magnetic_atom": -12.0}, {"order": "spins opposed in none of the Rh2–Rh2 pairs at 3.00 Å, half of the Rh1–Rh2 pairs at 3.03 Å, none of the Rh2–Rh2 pairs at 3.15 Å, half of the Rh1–Rh2 pairs at 5.42 Å and none of the Rh2–Rh2 pairs at 5.50 Å", "energy_meV_per_magnetic_atom": -10.0}, {"order": "parallel spins", "energy_meV_per_magnetic_atom": 0}, {"order": "spins opposed in all of the Rh2–Rh2 pairs at 3.00 Å, half of the Rh1–Rh2 pairs at 3.03 Å, all of the Rh2–Rh2 pairs at 3.15 Å, half of the Rh1–Rh2 pairs at 5.42 Å and all of the Rh2–Rh2 pairs at 5.50 Å (0.3 μB on Rh)", "energy_meV_per_magnetic_atom": 52}]}, "ground_state": {"method": "r²SCAN", "program": "dft", "energy_above_hull_meV_per_atom": 17}, "notes_on_the_results": {"notes": ["By their coarse meshes of k-points, the list's energies can be several meV off.", "Spins are parallel out to 3.00 Å, and opposed in half of the Rh1–Rh2 pairs at 3.04 Å and in all of the Rh2–Rh2 pairs at 3.15 Å. The spins form alternating (1 1 −1) layers, 1.0 to 2.0 Å apart.", "This is the lowest state found from 14 collinear starts. The list's distances and energies, per Rh, are from rougher runs with fewer k-points, on the structure relaxed from parallel spins. With the two compared states relaxed and with the full k-points, this state lies 14.7 meV per Rh below parallel spins. The list leaves out further states, from −9.3 up. In the list, the states at 0 and +52 are metals.", "In its magnetic order, a distortion strains the crystal by up to 0.3% and shifts atoms by up to 0.01 Å, which is averaged out in the structure that is given. Before that averaging, Rh2 has 6 O at 1.93 to 2.06 Å.", "Without a U, the gap in r²SCAN of a compound with moments on an open d shell can be several times too narrow.", "The ground state leaves out spin–orbit coupling, which is strong on Rh, and can change or remove the moments, and with them the order and any gap."]}}